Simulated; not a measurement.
{"formula": "CaFeGaO4", "space_group": "Cmcm", "property": "band gap", "method": {"name": "HSE06, without phonons or spin–orbit coupling", "program": "dft", "known_error": "In our tests on 44 magnetic insulators of 3d metals, HSE06 missed the measured gap, mostly an edge of absorption, by 0.7 eV on average, and was usually too wide."}, "notes": ["Whether the gap is direct is judged in the zone of the magnetic cell, which is twice as large as the crystal's primitive cell and folds its bands.", "Excitations within a partly filled d shell can absorb light far below this gap.", "The remaining notes are on the crystal's structure and ground state.", "r²SCAN+U can choose the wrong magnetic order, or give one to a crystal that really has none."], "values": {"band_gap_eV": 4.14, "gap_type": "direct", "least_direct_gap_eV": 4.14, "sizes_of_the_largest_moments_within_atomic_spheres_μB": {"Fe": 3.82, "O": 0.15}}, "structure": {"cell": {"a": 6.106, "b": 9.284, "c": 6.403}, "sites": [["Ca", "4a", 0, 0, 0], ["Fe", "4c", 0, 0.353, 0.25], ["Ga", "4c", 0, 0.646, 0.25], ["O", "8f", 0, 0.2523, 0.5046], ["O", "8g", 0.2206, 0.5023, 0.25]], "relaxed_in": "r²SCAN+U (U = 2.5 eV on Fe)", "starting_structure": "a calculated one from the Alexandria database"}, "ground_state": {"method": "r²SCAN+U", "program": "dft", "energy_above_hull_meV_per_atom": 73, "band_gap_eV": 3.03, "magnetic_order": "antiferromagnetic"}, "run_times": {"this_property": ["HSE06 single point with band energies (28 atoms, 18 k-points, bands at 6 k-points, spin-polarised): 77 s on 16 vCPUs (AMD EPYC)."]}}